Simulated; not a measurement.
{"formula": "Co2HfGa", "space_group": "Fm-3m", "property": "magnetic ground state among collinear orders", "method": {"name": "r²SCAN", "program": "dft", "known_error": "On metals of V to Ni other than oxides and halides in our tests, it told rightly whether a magnet has a net moment or is an antiferromagnet in 82 of 96, made strong magnets' net moments 14% too large on average, and gave moments to 13 of 22 that have no magnetic order."}, "notes": ["The moments are spins alone, and a site's is that within a sphere whose radius is about 0.4 of its atom's shortest bond.", "The values with spin–orbit coupling rest on a further run, with no atom moved and the spins started along c. All the others leave it out.", "r²SCAN can give a metal moments that are too large, or that the real one lacks, and can choose the wrong order."], "caution": "Some of these results are doubtful; see the notes after them.", "values": {"magnetic_order": "antiferromagnetic", "kind_of_order_is_decided_in_this_method": true, "net_moment_μB_per_formula_unit": 0.0, "site_moments_μB": {"Co": [1.21, -1.21]}, "with_spin_orbit": {"sizes_of_spin_moments_μB": {"Co": 1.21}}, "without_it_on_the_same_k_points": {"sizes_of_spin_moments_μB": {"Co": 1.22}}, "list_of_orders": [{"order": "the ground state's order (spins opposed in 1/3 of the Co–Co pairs at 2.99 Å)", "energy_meV_per_magnetic_atom": -38}, {"order": "parallel spins (0.8 μB on Co)", "energy_meV_per_magnetic_atom": 0}, {"order": "spins opposed in half of the Co–Co pairs at 2.99 Å", "energy_meV_per_magnetic_atom": 33}, {"order": "spins opposed in 2/3 of the Co–Co pairs at 2.99 Å (0.9 μB on Co)", "energy_meV_per_magnetic_atom": 76}, {"order": "spins opposed in all of the Co–Co pairs at 2.99 Å (0.3 μB on Co)", "energy_meV_per_magnetic_atom": 159}]}, "measured": ["Measured: saturation moment per atom 0.15 μB.", "Measured: saturation moment per atom 0.135 μB (at 4.2 or 5 K)."], "structure": {"cell": {"a": 6.02}, "sites": [["Co", "8c", 0.25, 0.25, 0.25], ["Hf", "4a", 0, 0, 0], ["Ga", "4b", 0.5, 0.5, 0.5]], "relaxed_in": "r²SCAN", "starting_structure": "a calculated one from the Materials Project"}, "ground_state": {"method": "r²SCAN", "program": "dft", "energy_above_hull_meV_per_atom": 0}, "notes_on_the_results": {"notes": ["By their coarse meshes of k-points, the list's energies can be several meV off.", "Spins are opposed in 1/3 of the Co–Co pairs at 3.01 Å and in 2/3 at 4.26 Å. The spins form alternating (100) layers, 3.0 Å apart.", "This is the lowest state found from seven collinear starts. The list's distances and energies, per Co, are from rougher runs with fewer k-points, on the structure relaxed from parallel spins. With the two compared states relaxed and with the full k-points, this state lies 54 meV per Co below parallel spins. The list leaves out the state without moments, which lies at +160.", "In its magnetic order, a distortion strains the crystal by up to 2.4%, which is averaged out in the structure that is given."]}}